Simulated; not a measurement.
{"formula": "FeSn", "space_group": "P6/mmm", "property": "dilute substitutional solute", "of": {"solute": "S"}, "method": {"name": "r²SCAN supercell, relaxed in a fixed cell and corrected for its strain", "program": "dft", "known_error": "In pure non-magnetic metals, plain r²SCAN missed 22 measured heats of solution by 0.13 eV on average and up to 0.5, 32 changes of volume by 0.6 Å³ and up to 3.8, with transition metals' the worst, and 18 bindings with a vacancy by 0.07 eV and up to 0.2, and all three heats at saturation were 0.3 to 0.7 eV too high; no compound was checked; no magnet was checked in this functional."}, "notes": ["One atom of S took the place of one of Sn or Fe in a ferromagnetic supercell of 48 atoms that repeats every 10.5 Å, and the atoms were relaxed in the fixed cell. Each of three unlike sites was calculated.", "An element's sites are numbered in the order in which the structure lists them.", "The values leave out spin–orbit coupling.", "The remaining notes are on the crystal's structure and ground state.", "r²SCAN puts the magnetic metals Cr, Fe and Co too low in energy beside many of their compounds, so one that has been made can seem unstable, most of all where that element is among its competing phases. r²SCAN puts grey tin, the reference for Sn, about 0.1 eV per atom too far below white tin, the metal (against the real difference in Mehl et al., arXiv:2010.07168). So a metal's formation energy can be about 0.1 eV too high for each Sn atom, as our fit to measured intermetallics also finds, with a wide scatter. That changes its energy above the hull only where elemental Sn is a competing phase.", "r²SCAN can give a metal moments that are too large, or that the real one lacks, and can choose the wrong order."], "structure": {"cell": {"a": 5.31, "c": 4.515}, "sites": [["Fe", "3f", 0.5, 0, 0], ["Sn", "1a", 0, 0, 0], ["Sn", "2d", "1/3", "2/3", 0.5]], "relaxed_in": "r²SCAN", "starting_structure": "a measured one from the Crystallography Open Database"}, "values": {"replaces": "Sn", "site": ["Sn", "1a", 0, 0, 0], "heat_of_solution_from_its_element_eV": -0.37, "chemical_potential_of_the_replaced_atom_for_that_heat_from_its_element_eV": 0.0, "heat_of_solution_at_saturation_eV": 0.73, "change_of_volume_Å3_per_solute_atom": -5.0, "solute_moment_μB": 0.2}, "ground_state": {"method": "r²SCAN", "program": "dft", "energy_above_hull_meV_per_atom": 69, "magnetic_order": "ferromagnetic"}, "notes_on_the_results": {"notes": ["Its heat of solution on Sn1 is −0.37 eV, counted from orthorhombic S₈ (space group Fddd), so dissolving it gives off heat. By these energies the host lies above a mixture of other phases, and so can't grow in equilibrium. The conditions that those would set stand in for its growth, with a chemical potential, counted from the element at 0 K, of 0.00 eV for Sn. The heat would be 0.45 eV on Sn2 and 1.18 eV on Fe. At saturation the heat on Sn1 is 0.73 eV, with chemical potentials, counted from the elements at 0 K, of −1.10 eV for S and 0.00 eV for Sn, in equilibrium with elemental Fe, elemental Sn and solid FeS from the Materials Project. The higher the heat at saturation, the less dissolves. The host lies 69 meV per atom above its competing phases of other formulas, and is taken as level with them for the chemical potentials, which is a convention: setting them by the host and some of those phases could move a heat by many times that much.", "With the S on Sn1, relaxing moves the nearest atoms: 6 Fe by 0.08 Å inwards. The S stays on the site, and as nearest neighbours has 6 Fe at 2.57 Å. By the cell's stress and the host's bulk modulus, each atom of S would shrink the crystal by 5.0 Å³, or 27% of a mean atom's volume. The S has a moment of 0.19 μB, along the host's. It changes the crystal's net moment by +1.56 μB.", "On Sn2 the S would change the volume by −1.4 Å³, has next to no moment, and has 6 Fe at 2.35 to 3.08 Å and 3 Sn at 3.10 Å. On Fe it would change the volume by +4.6 Å³, ends 2.25 Å off the site, has next to no moment, and has 3 Sn at 2.50 to 2.80 Å and 2 Fe at 2.53 to 2.57 Å.", "No site between the atoms was calculated. Each cell was relaxed again after the S had been pushed 0.3 Å off its place, so that no symmetry could hold it. That lowered the cell's energy by 0.09 eV for the lone S on Sn2 and 1.45 eV for the lone S on Fe, and the results above are for those forms. A lower form may still have been missed. Zero-point motion and the entropy of vibrations are left out."]}, "run_times": {"this_property": ["Choice of a supercell: 3 s on 16 vCPUs (Intel Xeon).", "r²SCAN single point (6 atoms, 1,536 k-points, spin-polarised): 33 s on 4 vCPUs (AMD EPYC).", "r²SCAN single point, 2 runs (6 atoms, 1,536 k-points, spin-polarised): 57 to 58 s each on 4 vCPUs (AMD EPYC).", "r²SCAN single point, 5 runs (48 atoms, 192 k-points, spin-polarised): 2.3 to 8.3 min each on 16 vCPUs (AMD EPYC), summing to 25 min.", "r²SCAN relaxation in a fixed cell, 11 runs (48 atoms, 3×3×3 k-mesh, spin-polarised): from 39 s (4 steps) to 7.3 min (15 steps) on 16 vCPUs (AMD EPYC), summing to 24 min.", "Together these used 13 vCPU-hours.", "Its runs, timed or not, include those on the perfect crystal, but not any shared ones behind its elements' energies and its competing phases."]}}